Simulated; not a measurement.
{"formula": "Ag2Ga5Al4", "space_group": "C2/m", "property": "optical response and colour of a metal", "method": {"name": "r²SCAN", "program": "dft", "known_error": "In our tests on 21 metals, its reflectance near 633 nm missed the measured one by 4 percentage points in the median, but by 19 to 28 in copper, TiN and AuAl₂, and in an earlier test by 38 in VN."}, "notes": ["The spectrum is that of independent particles, without local fields or spin–orbit coupling. The free electrons' damping isn't calculated, but taken as 0.1 eV. The transitions between bands are smeared by 0.1 eV, and their lifetimes, which would smooth peaks and dips, are left out.", "A reflectance is a flat surface's at normal incidence, and the colour is that of its mirror reflection in daylight. They and ε are means over polarisations. The film is free-standing and has that mean ε, and the sunlight is AM1.5G. The sphere is far smaller than the wavelength, and a value for a range is a mean over photon energy.", "The lowest plasmon is taken as the first energy at which ε₁ rises through zero with an ε₂ under 2, or under 5 if that zero is sharp. The strongest peak of energy loss can lie far higher. Over 8 eV ε₁ often grazes zero, so the plasmon can be many eV wide, and another zero could have counted. Its energy hasn't been tested against measurement."], "structure": {"cell": {"a": 17.342, "b": 2.905, "c": 7.684, "beta": 94.85}, "sites": [["Ag", "4i", 0.4386, 0, 0.3721], ["Ga", "2a", 0, 0, 0], ["Ga", "4i", 0.2139, 0, 0.2111], ["Ga", "4i", 0.3503, 0, 0.072], ["Al", "4i", 0.1845, 0, 0.5508], ["Al", "4i", 0.4161, 0, 0.7257]], "relaxed_in": "r²SCAN", "starting_structure": "a calculated one from the Alexandria database"}, "values": {"unscreened_plasma_energy_of_free_electrons_eV": 7.61, "least_unscreened_plasma_energy_over_polarisations_eV": 6.22, "polarisation_of_plasmon_and_onset": "in the direction in which the crystal conducts best", "lowest_plasmon_eV": 13.09, "interband_onset_eV": null, "reflectance_percent": {"450 nm": 87, "550 nm": 87, "633 nm": 87, "650 nm": 87}, "permittivity_at_633_nm": {"ε1": -46, "ε2": 27}, "interband_ε2": {"0.5 eV": 210, "0.75 eV": 131, "1 eV": 98, "1.25 eV": 72, "1.5 eV": 50, "2 eV": 24, "3 eV": 7.8, "5 eV": 1.9}, "plasmonic_quality_−ε1/ε2_at_633_nm": 1.7, "colour_CIELAB": {"L*": 95, "a*": 0, "b*": 0, "C*": 0}, "sunlight_absorbed_by_an_opaque_piece_percent": 13, "daylight_through_a_10_nm_film_percent": 10, "width_of_hyperbolic_range_eV": 0.0, "absorption_of_a_small_sphere_in_water_um2_per_um3": {"400 to 700 nm": 3.9, "700 to 1350 nm": 1.1}, "mean_interband_ε2_from_800_to_2500_nm": 103}, "ground_state": {"method": "r²SCAN", "program": "dft", "energy_above_hull_meV_per_atom": 130, "magnetic_order": "none"}, "notes_on_the_results": {"notes": ["The free electrons' plasma energy is 7.61 eV (8.3 along b, 8.1 at 33° from c and 6.2 at 29° from a). The plasmon is given for light polarised in the direction in which the crystal conducts best. With the transitions between bands, the lowest plasmon lies at 13.09 eV, where that polarisation's ε₁ rises through zero and ε₂, with the free electrons' part, is 0.37.", "For light polarised in the direction in which the crystal conducts best, the ε₂ of the transitions between bands is already over 1 at 0.3 eV, the lowest energy that is looked at, so no onset is given. A clear window, in which it stays under 1 just above the plasmon, is looked for only where the plasmon lies under 5 eV.", "At 633 nm, depending on the polarisation, the reflectance runs from 82 to 91%, a contrast of 9 points.", "The absorption of a small sphere of it in water has no strong, clear peak between 0.5 and 5 eV, but rises to 59 μm² per μm³ by 5 eV. The sphere's plasmon needs ε₁ near −3.5 and a small ε₂."]}, "run_times": {"this_property": ["r²SCAN single point with independent-particle optics (11 atoms, 320 k-points, 160-point k-mesh for the optics, 118 bands, k·p interpolation between the k-points): 36 s on 16 vCPUs (AMD EPYC)."]}}